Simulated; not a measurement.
{"formula": "CaCuAs", "space_group": "P6_3/mmc", "property": "point defect", "of": {"defect": "interstitial H"}, "method": {"name": "HSE06 supercell at one k-point, with the atoms held where r²SCAN left them after a search in PBEsol, and corrected for its size", "program": "VASP 6.6.1, with our DFT code for the band gap and the permittivities, and pydefect 0.10.1 for the correction", "known_error": "Hydrogen's levels were 0.09 eV from measured ones on average in eight semiconductors."}, "notes": ["Charges from +1 to −1 were calculated, in a supercell of 48 atoms whose images lie 10.7 Å apart. There, at one mean-value k-point, away from Γ, VASP relaxed eleven defect structures with PBEsol, and then, with r²SCAN, the best at each charge that the defect held. A relaxation stops, often at its first step in the second functional, once it is predicted to gain under 4 meV more in the first or 8 meV in the second, and that gain is counted. One that runs out of steps may have up to 50 meV left. The size correction (after Kumagai and Oba) uses a static permittivity of 20 to 22 by axis.", "A shallow level's depth isn't the hybrid's own, since the model takes its mass and permittivity from the study in r²SCAN."], "caution": "Some of these results are doubtful; see the notes after them.", "structure": {"cell": {"a": 4.158, "c": 7.945}, "sites": [["Ca", "2a", 0, 0, 0], ["Cu", "2c", "1/3", "2/3", 0.25], ["As", "2d", "1/3", "2/3", 0.75]], "relaxed_in": "r²SCAN", "starting_structure": "a calculated one from the Materials Project"}, "values": {"host_band_gap_eV": 0.52, "stable_charges": [0, -1], "transition_levels": [{"charges": "0/-1", "above_valence_band_eV": 0.0, "below_conduction_band_eV": 0.52, "kind": "shallow acceptor"}]}, "ground_state": {"method": "r²SCAN", "program": "our DFT code", "energy_above_hull_meV_per_atom": 0, "magnetic_order": "none"}, "notes_on_the_results": {"notes": ["VASP then ran HSE06 on two of the defect's structures and on the perfect cell, with the atoms held. Those are the states that were stable in r²SCAN or might become so, and the hybrid hasn't tested any other charge. The valence-band top is the perfect cell's highest level, moved by r²SCAN's step from its k-point to the true top, and the gap of 0.5 eV is HSE06's by our DFT code.", "As the Fermi level rises through the gap, the defect's charge goes from 0 to −1. (0/−1) is shallow: no deeper state of its hole was found, and a hydrogen-like model with a calculated band mass of 0.2 free-electron masses binds it by under 0.01 eV. No positive state was found to be stable in the gap.", "Counting from the valence-band top, the study from r²SCAN's energies, in the same gap, has (0/−1) shallow, under 0.01 eV from the valence-band top by a hydrogen-like model.", "At a charge of −1, it has 1 Cu at 1.61 Å and 3 Ca at 2.27 to 2.32 Å.", "In HSE06 some of the charge is in a band at a charge of 0, so that state is left out.", "These further numbers aren't settled. A state at a charge of 0 isn't counted, since some of the charge is in a band. If it is counted, then by HSE06's own states, at 0 and −1, (0/−1) lies 0.43 eV inside the valence band. The energy of so spread a hole depends on the cell. At its one k-point, the perfect crystal's highest filled level lies 0.62 eV below the valence-band top, and the hole gains up to 0.14 eV by exchange with itself.", "Only its likeliest places were calculated, so a lower one may have been missed. With so narrow a gap in r²SCAN the bands are far from parabolic, so the band mass is rough, and so is a shallow level's depth. Only the nearest neighbours are listed, so longer bonds may be left out.", "The remaining notes are on the crystal's structure and ground state.", "In r²SCAN, a gap as narrow as this crystal's is often half the real one, or less."]}, "run_times": {"this_property": ["Our DFT code, r²SCAN single point (6 atoms, 108 k-points): 4 s on 4 vCPUs (AMD EPYC).", "Our DFT code, HSE06 single point with band energies (6 atoms, 196 k-points, bands at 2 k-points): 40 s on 16 vCPUs (AMD EPYC).", "Our DFT code, r²SCAN single point with band energies (6 atoms, 196 k-points, bands at 4 k-points): 6 s on 4 vCPUs (AMD EPYC).", "Our DFT code, r²SCAN DFPT Γ-point phonons, permittivity and Born charges with their ground state (6 atoms, 256 k-points, further k-points of its own for the field's response): 41 s on 16 vCPUs (AMD EPYC).", "pydefect, finite-size charge corrections, 12 runs: 2 to 3 s each on 4 vCPUs, summing to 32 s.", "Its runs, timed or not, include those on the perfect crystal, and the semilocal search for the defect's structures."]}}